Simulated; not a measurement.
{"formula": "TlMgBr2Cl", "space_group": "P4/mmm", "property": "band gap", "method": {"name": "HSE06, without phonons or spin–orbit coupling, but for the values that name the coupling", "program": "dft", "known_error": "In our tests on ten halides of Tl or Pb, HSE06 without spin–orbit coupling missed the measured gap by 0.3 eV on average, either way."}, "notes": ["The change that spin–orbit coupling makes to the gap is from HSE06 made self-consistent with it.", "In our tests on five halides of Tl or Pb, HSE06's gap with the coupling was 0.4 to 1.0 eV narrower than the measured one."], "structure": {"cell": {"a": 5.298, "c": 4.855}, "sites": [["Tl", "1a", 0, 0, 0], ["Mg", "1d", 0.5, 0.5, 0.5], ["Br", "2e", 0, 0.5, 0.5], ["Cl", "1c", 0.5, 0.5, 0]], "relaxed_in": "r²SCAN+rVV10", "starting_structure": "a calculated one from the Alexandria database"}, "values": {"band_gap_eV": 4.37, "gap_type": "indirect", "valence_top_at": "M", "conduction_bottom_at": "Z", "least_direct_gap_eV": 4.41, "least_direct_gap_at": "Z", "band_gap_with_spin_orbit_eV": 4.0, "least_direct_gap_with_spin_orbit_eV": 4.05}, "ground_state": {"method": "r²SCAN+rVV10", "program": "dft", "energy_above_hull_meV_per_atom": 46, "band_gap_eV": 3.76, "band_gap_with_spin_orbit_eV": 3.36, "magnetic_order": "none"}, "run_times": {"this_property": ["HSE06 single point with band energies, 2 runs (5 atoms, 36 k-points): 4 s (bands at 2 k-points) and 7 s (bands at 4 k-points) on 16 vCPUs.", "HSE06+SOC single point with band energies (5 atoms, 36 k-points, bands at 2 k-points): 17 s on 16 vCPUs (Intel Xeon).", "Together these used 7.5 vCPU-minutes."]}}